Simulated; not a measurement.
{"formula": "CsPb2Cl5", "space_group": "I4/mcm", "property": "electronic permittivity and Born charges", "method": {"name": "HSE06 perturbation theory, with the ions held, on the structure from r²SCAN+rVV10", "program": "dft", "known_error": "In our tests of HSE06 on 19 crystals without moments, the electronic permittivity was typically 2% from the measured one, and at worst 35% too low."}, "notes": ["The indices and the reflectance, at normal incidence, hold well below the gap and above the vibrations, and the polarisability is by Clausius and Mossotti's relation. A single permittivity is a mean over directions, and the single index and the reflectance follow from the mean electronic permittivity. The principal indices are listed lowest first, and the birefringence is their spread.", "Tensors have x along a and y in the plane of a and b, and a Born tensor is that of the atom at its site's listed position, with a row for each direction of the field. An element's sites are numbered in the structure's order.", "The structure's stability wasn't tested in HSE06.", "The values leave out spin–orbit coupling.", "The remaining notes are on the crystal's structure and ground state.", "Without spin–orbit coupling, the gap in r²SCAN+rVV10 of a halide of Tl or Pb is typically about 10% too narrow.", "With spin–orbit coupling a gap in r²SCAN+rVV10 is usually too narrow, so it needn't be nearer the real one than the gap without."], "structure": {"cell": {"a": 8.083, "c": 14.506}, "sites": [["Cs", "4a", 0, 0, 0.25], ["Pb", "8h", 0.1651, 0.6651, 0], ["Cl", "4c", 0, 0, 0], ["Cl", "16l", 0.1537, 0.6537, 0.3725]], "relaxed_in": "r²SCAN+rVV10", "starting_structure": "a measured one from the Crystallography Open Database"}, "values": {"electronic_permittivity": 3.7, "refractive_index": 1.92, "principal_refractive_indices": [1.773, 1.994, 1.994], "birefringence": 0.221, "reflectance_below_the_gap": 0.1, "electronic_polarisability_Å3_per_formula_unit": 26.8, "electronic_permittivity_tensor": [[3.98, 0, 0], [0, 3.98, 0], [0, 0, 3.14]], "born_charges_e": [{"site": "Cs", "mean": 1.39, "tensor": [[1.24, 0, 0], [0, 1.24, 0], [0, 0, 1.69]]}, {"site": "Pb", "mean": 3.27, "tensor": [[3.86, 0.14, 0], [0.14, 3.86, 0], [0, 0, 2.09]]}, {"site": "Cl1", "mean": -1.82, "tensor": [[-2.41, 0.1, 0], [-0.1, -2.41, 0], [0, 0, -0.64]]}, {"site": "Cl2", "mean": -1.53, "tensor": [[-1.64, -0.23, -0.11], [-0.23, -1.64, -0.11], [-0.03, -0.03, -1.31]]}]}, "ground_state": {"method": "r²SCAN+rVV10", "program": "dft", "energy_above_hull_meV_per_atom": 0, "magnetic_order": "none"}, "run_times": {"this_property": ["HSE06 single point (16 atoms, 9 k-points): 13 s on 16 vCPUs (AMD EPYC).", "HSE06 DFPT permittivity and Born charges with their ground state (16 atoms, 9 k-points, further k-points of its own for the field's response): 38 s on 32 vCPUs (AMD EPYC).", "Together these used 24 vCPU-minutes."]}}